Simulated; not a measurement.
{"formula": "Sr2ZnHfSe5", "space_group": "Cmc2_1", "property": "orbital make-up of the electronic states", "method": {"name": "r²SCAN+rVV10, with Löwdin's projections of the states", "program": "our DFT code", "known_error": "In our tests on 61 crystals, our DFT code and VASP agreed within 0.05 eV on a centre and 1 point on a share nine times in ten, but another choice of orbitals often changes a share by 10 to 60% of itself, and typically moves a centre by 0.1 eV, or by 0.3 for an early metal's d and 0.7 for a metal's p."}, "notes": ["Our DFT code projects the states on free atoms' orbitals, made orthogonal by Löwdin's method, and our own script averages over energy, so counts and shares are approximate.", "A shell's centre is the mean energy of the middle 80% of its filled states, over all its element's atoms, and its marks are the means around their 10% and 90% points. Its count includes its share of the bonds, so a formally empty shell has one too.", "In our tests against measurement (in arXiv:1505.05245 and arXiv:2007.11150), r²SCAN put the d states of Zn and Cd 1.6 to 3.2 eV too high.", "Energies are from the valence-band top, and states are counted down to −17 eV. A shell may have gaps between its marks, so its centre is a mean and needn't be a level. Weight in a distant band can pull a mark far out, and the centre too.", "The shares of the highest filled and the lowest empty state are means over any states that are degenerate with them. Those within 0.3 eV can differ, since a flatter band nearby can outweigh that state.", "The rest of the states lies in shells that aren't named, such as most elements' outer s, or in no orbital, as between the atoms. Most metals' empty p shells aren't projected on, so their neighbours' counts and shares take in part of that weight.", "The empty d shell of Sr is projected on for the shares, and not for the counts.", "The d shell of Sr is wide enough to take in part of the neighbours' states, so its weight in the filled states can be too high.", "These states are calculated without spin–orbit coupling, which would split Hf 5d and Se 4p."], "caution": "The crystal's structure or ground state is in some doubt; see the notes after the results.", "structure": {"cell": {"a": 4.018, "b": 17.902, "c": 12.694}, "sites": [["Sr", "4a", 0, 0.1098, 0], ["Sr", "4a", 0, 0.1251, 0.3697], ["Zn", "4a", 0, 0.4436, 0.2408], ["Hf", "4a", 0, 0.2088, 0.6654], ["Se", "4a", 0, 0.0588, 0.6331], ["Se", "4a", 0, 0.2855, 0.0232], ["Se", "4a", 0, 0.3032, 0.3106], ["Se", "4a", 0, 0.3544, 0.6801], ["Se", "4a", 0, 0.5006, 0.4081]], "relaxed_in": "r²SCAN+rVV10", "starting_structure": "a calculated one from the Alexandria database"}, "values": {"filled_shells": {"Zn 3d": {"electrons_per_atom": 10.0, "centre_eV": -6.46, "lower_mark_eV": -6.6, "upper_mark_eV": -6.1}, "Hf 5d": {"electrons_per_atom": 2.6, "centre_eV": null, "lower_mark_eV": null, "upper_mark_eV": -1.6}, "Se 4p": {"electrons_per_atom": 5.0, "centre_eV": -2.2, "lower_mark_eV": -4.1, "upper_mark_eV": -0.7}}, "shares_within_0.3_eV_of_the_valence_band_top_percent": {"Se 4p": 91, "Sr 4d": 3, "Zn 3d": 2, "Hf 5d": 2, "the rest": 3}, "shares_within_0.3_eV_of_the_conduction_band_bottom_percent": {"Hf 5d": 71, "Se 4p": 10, "Sr 4d": 9, "the rest": 10}, "shares_of_the_highest_filled_state_percent": {"Se 4p": 91, "Sr 4d": 3, "Zn 3d": 2, "Hf 5d": 2, "the rest": 3}, "shares_of_the_lowest_empty_state_percent": {"Hf 5d": 69, "Sr 4d": 13, "Se 4p": 7, "the rest": 10}}, "ground_state": {"method": "r²SCAN+rVV10", "program": "our DFT code", "energy_above_hull_meV_per_atom": 24, "magnetic_order": "none"}, "notes_on_the_results": {"notes": ["Part of Hf 5d lies far down, among the s bands, which pull its lower mark down to −10.6 eV, and can pull its centre too, which comes out at −3.49 eV, so neither is given as a value.", "The remaining notes are on the crystal's structure and ground state.", "At its size, the gap in r²SCAN+rVV10 is typically 20 to 40% too narrow, by our tests, and can be under half the real one."]}, "run_times": {"this_property": ["Our DFT code, r²SCAN+rVV10 single point with density of states, 2 runs (18 atoms, 192 k-points, 980-point k-mesh for the density of states): 2.4 to 3.6 min each on 16 vCPUs (AMD EPYC).", "Of these, the runs added for the analysis of the shells (methods run: r²SCAN+rVV10) used 57 vCPU-minutes.", "Of these, the runs added for the analysis of the band edges (methods run: r²SCAN+rVV10) used 38 vCPU-minutes.", "A calculation may also rest on runs that weren't added for it."]}}